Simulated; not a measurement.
{"formula": "BaSb2O6", "space_group": "P-31m", "property": "phonon spectrum", "method": {"name": "harmonic phonons by finite displacements in r²SCAN", "program": "The DFT code for the forces and phonopy 4.13 for the interpolation, with our own scripts for the force constants and sums", "known_error": "In our tests of r²SCAN on insulators without moments, the highest optical frequency at Γ, without any longitudinal shift, was typically 1.3% from the measured one (91 crystals) and the entropy at 298 K 1.2% (62), with nine in ten within about 6 and 4%, but one soft polar mode was 30% too low."}, "notes": ["The force constants are from frozen waves at 8 distinct wavevectors, on a superlattice that is at least 15 Å across.", "The LO–TO splitting is from Born charges and ε∞ found by perturbation theory with r²SCAN.", "The optical frequencies at Γ are without the shift of the longitudinal modes.", "The sums over the modes are given whether or not the crystal survives to each temperature, and leave out anharmonicity and thermal expansion.", "An instability between the calculated wavevectors could be missed, as could a weak one to a uniform strain.", "The Debye temperature is that of a Debye spectrum with the same mean frequency, and can lie far from the usual one, which rests on the sound waves.", "The dispersion's lines are in the reciprocal axes of the conventional cell, and run from Γ up to the wave that doubles the primitive cell. A point with * is interpolated, which is least sure for the lowest branches, and can make a real mode imaginary. At ζ = 0 the longitudinal modes have their shift for that direction.", "The values leave out spin–orbit coupling.", "The remaining notes are on the crystal's structure and ground state.", "The gap in r²SCAN is typically 20 to 30% too narrow, by our tests."], "caution": "The crystal's structure or ground state is in some doubt; see the notes after the results.", "structure": {"cell": {"a": 5.323, "c": 5.808}, "sites": [["Ba", "1a", 0, 0, 0], ["Sb", "2d", "1/3", "2/3", 0.5], ["O", "6k", 0.3851, 0, 0.6928]], "relaxed_in": "r²SCAN", "starting_structure": "a measured one from the Crystallography Open Database"}, "values": {"has_imaginary_modes": false, "highest_frequency_cm-1": 681, "optical_frequencies_at_gamma_cm-1": [92, 92, 116, 155, 203, 203, 257, 278, 299, 299, 315, 315, 496, 496, 503, 503, 543, 543, 578, 605, 659, 659, 660, 661], "highest_longitudinal_frequency_at_gamma_cm-1": 681, "frequencies_at_zone_boundary_cm-1": {"L": [43, 68, 79, 102, 118, 126, 196, 206, 209, 233, 237, 265, 271, 343, 364, 494, 512, 529, 547, 558, 581, 592, 626, 642, 664, 666, 669], "A": [56, 56, 76, 76, 90, 147, 158, 194, 194, 264, 266, 304, 304, 313, 313, 492, 492, 517, 517, 545, 545, 607, 654, 654, 660, 661, 680], "M": [59, 61, 83, 100, 112, 126, 204, 204, 215, 236, 242, 258, 272, 340, 360, 494, 512, 533, 546, 563, 569, 583, 635, 655, 659, 667, 676]}, "dispersion_cm-1": {"(ζ, 0, 0)": {"ζ = 0": [0, 0, 0, 92, 107, 116, 155, 203, 203, 257, 278, 299, 315, 315, 340, 496, 496, 503, 527, 543, 578, 605, 659, 659, 661, 661, 678], "ζ = 1/4*": [33, 59, 85, 87, 112, 121, 146, 201, 209, 254, 262, 288, 289, 328, 352, 495, 506, 522, 539, 543, 571, 599, 649, 657, 660, 664, 678], "ζ = 1/2": [59, 61, 83, 100, 112, 126, 204, 204, 215, 236, 242, 258, 272, 340, 360, 494, 512, 533, 546, 563, 569, 583, 635, 655, 659, 667, 676]}, "(ζ, ζ, 0)": {"ζ = 0": [0, 0, 0, 92, 107, 116, 155, 203, 203, 257, 278, 299, 315, 315, 340, 496, 496, 503, 527, 543, 578, 605, 659, 659, 661, 661, 678], "ζ = 1/3*": [67, 67, 108, 110, 110, 115, 199, 199, 199, 235, 235, 286, 300, 300, 366, 478, 534, 538, 538, 571, 572, 572, 643, 643, 662, 668, 668], "ζ = 1/2": [59, 61, 83, 100, 112, 126, 204, 204, 215, 236, 242, 258, 272, 340, 360, 494, 512, 533, 546, 563, 569, 583, 635, 655, 659, 667, 676]}, "(0, 0, ζ)": {"ζ = 0": [0, 0, 0, 92, 92, 155, 158, 203, 203, 259, 278, 299, 299, 315, 315, 496, 496, 503, 503, 543, 543, 605, 659, 659, 661, 661, 681], "ζ = 1/4*": [36, 36, 61, 87, 87, 153, 156, 197, 197, 259, 274, 302, 302, 314, 314, 492, 492, 512, 512, 544, 544, 605, 657, 657, 660, 662, 681], "ζ = 1/2": [56, 56, 76, 76, 90, 147, 158, 194, 194, 264, 266, 304, 304, 313, 313, 492, 492, 517, 517, 545, 545, 607, 654, 654, 660, 661, 680]}}, "density_of_states": {"bin_width_cm-1": 40, "percent_of_modes": [1, 9, 10, 5, 3, 9, 8, 5, 4, 2, 0, 0, 6, 12, 7, 3, 16, 0]}, "mean_frequency_cm-1": 368, "mean_frequency_by_element_cm-1": {"Ba": 92, "Sb": 239, "O": 457}, "debye_temperature_of_the_mean_frequency_K": 706, "widest_gap_cm-1": 102, "branch_groups": [{"branches": 15, "range_cm-1": [0, 374], "kinetic_energy_percent": {"O": 45, "Sb": 35, "Ba": 20}}, {"branches": 12, "range_cm-1": [476, 681], "kinetic_energy_percent": {"O": 93}}], "zero_point_energy_meV_per_atom": 68.4, "vibrational_free_energy_meV_per_atom": {"50 K": 68, "100 K": 66, "200 K": 56, "298 K": 38, "600 K": -51, "1000 K": -224}, "vibrational_entropy_J_per_K_mol_atoms": {"50 K": 2.1, "100 K": 6.1, "200 K": 13.8, "298 K": 20.5, "600 K": 35.3, "1000 K": 47.3}, "isochoric_heat_capacity_J_per_K_mol_atoms": {"50 K": 3.8, "100 K": 8.1, "200 K": 14.6, "298 K": 18.6, "600 K": 23.0, "1000 K": 24.2}, "isochoric_specific_heat_at_298_K_J_per_g_K": 0.352, "mean_on_site_force_constant_N_per_m": {"Ba": 83, "Sb": 597, "O": 229}, "rms_displacement_along_one_axis_at_298_K_Å": {"Ba": 0.095, "Sb": 0.069, "O": 0.092}, "rms_displacement_along_one_axis_at_0_K_Å": {"Ba": 0.039, "Sb": 0.031, "O": 0.056}, "rms_displacement_by_axis_at_298_K_Å": {"Ba": {"c": 0.079, "perpendicular to c": 0.102}, "Sb": {"c": 0.081, "perpendicular to c": 0.062}, "O": {"c": 0.097, "perpendicular to c": 0.089}}}, "ground_state": {"method": "r²SCAN", "program": "dft", "energy_above_hull_meV_per_atom": 0, "magnetic_order": "none"}, "notes_on_the_results": {"notes": ["The zone's boundary is listed only where a wave doubles the cell. The softest mode there has 54% of its kinetic energy on Ba, 31% on Sb and 16% on O, and moves the atoms mostly perpendicular to c. Ba moves furthest.", "The remaining notes are on the crystal's structure and ground state.", "Learned potentials relaxed some other structures of this formula and put them higher, and DFT didn't calculate them, so one may still be lower."]}, "run_times": {"this_property": ["r²SCAN single point, 29 runs: from 7 s (9 atoms, 96 k-points) to 33 s (18 atoms, 48 k-points) on 4 vCPUs (AMD EPYC), summing to 10 min.", "r²SCAN single point, 25 runs: from 9 s (27 atoms, 32 k-points) to 33 s (54 atoms, 16 k-points) on 16 vCPUs (AMD EPYC), summing to 9.2 min.", "r²SCAN DFPT permittivity and Born charges with their ground state (9 atoms, 81 k-points, further k-points of its own for the field's response): 17 s on 4 vCPUs (AMD EPYC).", "phonopy, phonon spectrum and thermal properties from given force constants (9 atoms): 3 s on 4 vCPUs (AMD EPYC).", "phonopy, phonon density of states from given force constants (9 atoms): 2 s on 4 vCPUs (AMD EPYC).", "phonopy, phonon dispersion from given force constants (9 atoms): 2 s on 4 vCPUs (AMD EPYC).", "Together these used 3.1 vCPU-hours."]}}